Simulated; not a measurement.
{"formula": "FeAl6Si2", "space_group": "P-62m", "property": "orbital make-up of the electronic states", "method": {"name": "r²SCAN, with Löwdin's projections of the states", "program": "our DFT code", "known_error": "In our tests on 61 crystals, our DFT code and VASP agreed within 0.05 eV on a centre and 1 point on a share nine times in ten, but another choice of orbitals often changes a share by 10 to 60% of itself, and typically moves a centre by 0.1 eV, or by 0.3 for an early metal's d and 0.7 for a metal's p."}, "notes": ["Our DFT code projects the states on free atoms' orbitals, made orthogonal by Löwdin's method, and our own script averages over energy, so counts and shares are approximate.", "A shell's centre is the mean energy of the middle 80% of its filled states, over all its element's atoms, and its marks are the means around their 10% and 90% points. Its count includes its share of the bonds, so a formally empty shell has one too.", "Energies are from the Fermi level, and states are counted down to −12 eV, or −17 for Al 3p and Si 3p. A shell may have gaps between its marks, so its centre is a mean and needn't be a level. Weight in a distant band can pull a mark far out, and the centre too.", "Densities of states are of both spins, and are converged to about 5%, except beside narrow peaks and in dips. Those at the Fermi level are averaged over about 0.1 eV, so beside a steep edge they take in its tail.", "The rest of the states lies in shells that aren't named, such as most elements' outer s, or in no orbital, as between the atoms. Most metals' empty p shells aren't projected on, so their neighbours' counts and shares take in part of that weight.", "The remaining notes are on the crystal's structure and ground state.", "r²SCAN puts the magnetic metals Cr, Fe and Co too low in energy beside many of their compounds, so one that has been made can seem unstable, most of all where that element is among its competing phases.", "r²SCAN can give a metal moments that are too large, or that the real one lacks, and can choose the wrong order."], "values": {"filled_shells": {"Fe 3d": {"electrons_per_atom": 7.2, "centre_eV": -1.97, "lower_mark_eV": -3.6, "upper_mark_eV": -0.8}, "Al 3p": {"electrons_per_atom": 2.0, "centre_eV": -4.75, "lower_mark_eV": -9.9, "upper_mark_eV": -1.1}, "Si 3p": {"electrons_per_atom": 3.1, "centre_eV": -3.79, "lower_mark_eV": -7.9, "upper_mark_eV": -0.9}}, "states_at_the_fermi_level_per_eV_per_atom": 0.19, "mean_states_per_eV_per_atom_in_ranges_from_the_fermi_level": {"−1.5 to 0 eV": 0.45, "−0.3 to 0 eV": 0.22, "0 to 0.3 eV": 0.23, "0 to 1.5 eV": 0.37}, "shares_at_the_fermi_level_percent": {"Al 3p": 36, "Fe 3d": 20, "Si 3p": 18, "the rest": 26}, "states_at_the_fermi_level_per_eV_per_atom_of_its_element": {"Fe 3d": 0.36, "Al 3p": 0.1, "Si 3p": 0.16}}, "structure": {"cell": {"a": 6.655, "c": 3.558}, "sites": [["Fe", "1a", 0, 0, 0], ["Al", "3f", 0.3741, 0, 0], ["Al", "3g", 0.7475, 0, 0.5], ["Si", "2d", "1/3", "2/3", 0.5]], "relaxed_in": "r²SCAN", "starting_structure": "a calculated one from the Alexandria database"}, "ground_state": {"method": "r²SCAN", "program": "our DFT code", "energy_above_hull_meV_per_atom": 94, "magnetic_order": "antiferromagnetic"}, "notes_on_the_results": {"notes": ["Within 1.5 eV of the Fermi level the density of states, per eV and atom and averaged over about 0.1 eV, is highest (0.63) at −1.10 eV. Within 1.5 eV of the Fermi level it is lowest (0.19) at the Fermi level."]}, "run_times": {"this_property": ["Our DFT code, r²SCAN single point with density of states (18 atoms, 180 k-points, 1,080-point k-mesh for the density of states, spin-polarised): 68 s on 16 vCPUs (AMD EPYC)."]}}